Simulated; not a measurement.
{"formula": "C15H17ClO", "space_group": "P2_1", "property": "band gap", "method": {"name": "HSE06, without phonons or spin–orbit coupling, but for the values that name the coupling", "program": "dft", "known_error": ""}, "notes": ["Coordinates of k are in the reciprocal axes of the conventional cell."], "structure": {"cell": {"a": 7.318, "b": 9.985, "c": 8.58, "beta": 100.9}, "sites": [["C", "2a", 0.0196, 0.003, 0.2811], ["C", "2a", 0.0313, 0.0877, 0.5617], ["C", "2a", 0.0532, 0.1229, 0.3952], ["C", "2a", 0.1234, 0.6476, 0.2255], ["C", "2a", 0.1436, 0.6222, 0.3826], ["C", "2a", 0.1815, 0.4549, 0.7627], ["C", "2a", 0.2113, 0.773, 0.0041], ["C", "2a", 0.2621, 0.685, 0.1327], ["C", "2a", 0.2669, 0.404, 0.623], ["C", "2a", 0.3201, 0.6351, 0.5033], ["C", "2a", 0.3362, 0.8097, 0.9086], ["C", "2a", 0.4038, 0.5, 0.5669], ["C", "2a", 0.4338, 0.163, 0.9377], ["C", "2a", 0.4421, 0.631, 0.16], ["C", "2a", 0.4871, 0.2531, 0.0609], ["H", "2a", -0.0185, 0.6443, 0.1589], ["H", "2a", 0.035, 0.707, 0.6534], ["H", "2a", 0.0688, 0.0316, 0.1728], ["H", "2a", 0.1087, 0.9204, 0.3345], ["H", "2a", 0.0714, 0.814, 0.9792], ["H", "2a", 0.1984, 0.1532, 0.4063], ["H", "2a", 0.1556, 0.378, 0.523], ["H", "2a", 0.1846, 0.3741, 0.8493], ["H", "2a", 0.2688, 0.5345, 0.8255], ["H", "2a", 0.2912, 0.6943, 0.6033], ["H", "2a", 0.2974, 0.1174, 0.9172], ["H", "2a", 0.2955, 0.8793, 0.8115], ["H", "2a", 0.3408, 0.3103, 0.6574], ["H", "2a", 0.4236, 0.6918, 0.4539], ["H", "2a", 0.4643, 0.4505, 0.4746], ["H", "2a", 0.4852, 0.5601, 0.2551], ["H", "2a", 0.4805, 0.0199, 0.3343], ["O", "2a", 0.1607, 0.032, 0.6498], ["Cl", "2a", 0.3287, 0.2941, 0.1809]], "relaxed_in": "r²SCAN+rVV10", "starting_structure": "a measured one from the Crystallography Open Database"}, "values": {"band_gap_eV": 3.77, "gap_type": "direct", "valence_top_at": "zone-boundary point k = (0.5, 0, −0.5)", "conduction_bottom_at": "zone-boundary point k = (0.5, 0, −0.5)", "least_direct_gap_eV": 3.77, "band_gap_with_spin_orbit_eV": 3.77}, "ground_state": {"method": "r²SCAN+rVV10", "program": "dft", "energy_above_hull_meV_per_atom": 156, "band_gap_eV": 2.94, "magnetic_order": "none"}, "notes_on_the_results": {"notes": ["Spin–orbit coupling doesn't change the gap in r²SCAN on this structure, and so is taken not to change HSE06's.", "The remaining notes are on the crystal's structure and ground state.", "Its volume ends 7% smaller than in the measured structure from which it began. The calculation leaves out thermal and zero-point expansion."]}, "run_times": {"this_property": ["HSE06 single point with band energies (68 atoms, 20 k-points, bands at 6 k-points): 77 s on 32 vCPUs (Intel Xeon).", "r²SCAN single point, 2 runs (68 atoms): 10 s (16 k-points) and 22 s (60 k-points) on 16 vCPUs (AMD EPYC).", "r²SCAN single point with band energies, 2 runs (68 atoms, 16 k-points): 17 s (bands at 22 k-points) and 30 s (bands at 69 k-points) on 16 vCPUs (AMD EPYC).", "r²SCAN+SOC single point with band energies (68 atoms, 16 k-points, with a search for the band edges over many further k-points): 2.9 min on 16 vCPUs (AMD EPYC).", "Together these used 1.8 vCPU-hours.", "Of these, the runs added for a study of the band edges with spin–orbit coupling (methods run: r²SCAN, r²SCAN+SOC) used 67 vCPU-minutes.", "A calculation may also rest on runs that weren't added for it."]}}